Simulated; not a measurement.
{"formula": "Na5MnI8", "space_group": "Cmmm", "property": "magnetocrystalline anisotropy and orbital moments", "method": {"name": "r²SCAN with spin–orbit coupling, in the projected form, by second variation", "program": "dft", "known_error": "Our tests hardly cover such a crystal, and so don't give its error. r²SCAN has no unique form for spins that can tilt. On 60 random magnets with small cells, in the DFT code but with older PAW data and coarser k-meshes, the spin–orbit part in its multicollinear form, which we trust less, differed from the projected form's by a median of 21%, and had the other sign for 6. In the projected form, second variation came within 10% of self-consistent runs for 56 of the 58 of those that had both."}, "notes": ["These values belong to the calculated collinear order, which may well not be the real one, and another order would have others.", "None of the insulators with first-row d³ or high-spin d⁵ ions that we set against measurement had a measured anisotropy over 0.3 meV per magnetic atom. Where the calculated one was larger, PBE and r²SCAN have differed by as much as a factor of two or three.", "The anisotropy is for 0 K, and includes the dipolar energy. We haven't tested the orbital moments against measurements.", "An element's sites are numbered as they come in the structure.", "The remaining notes are on the crystal's structure and ground state.", "In our tests on five chlorides and bromides, the gap in r²SCAN with a U was up to 1.5 eV too narrow.", "With spin–orbit coupling a gap in r²SCAN+U+rVV10 is usually too narrow, so it needn't be nearer the real one than the gap without.", "r²SCAN+U+rVV10 can choose the wrong magnetic order, or give one to a crystal that really has none."], "caution": "Some of these results are doubtful; see the notes after them.", "values": {"anisotropy_constant_MJ_per_m3": 1.0, "anisotropy_energy_meV_per_magnetic_atom": 3.1, "easy_axis": "b", "hard_axis": "c", "direction_is_clear_of_the_known_error": null, "spin_magnetisation_T": 0.09, "orbital_moments_μB": {"spins along b": {"Mn": 0.078, "I1": 0.004, "I2": 0.005, "I3": 0.038}, "spins along a": {"Mn": 0.044, "I1": 0.008, "I2": 0.006, "I3": 0.03}}}, "structure": {"cell": {"a": 8.807, "b": 12.659, "c": 8.865}, "sites": [["Na", "2a", 0, 0, 0], ["Na", "8m", 0.25, 0.25, 0.2482], ["Mn", "2d", 0, 0, 0.5], ["I", "4i", 0, 0.2612, 0], ["I", "4j", 0, 0.2377, 0.5], ["I", "8o", 0.227, 0, 0.2798]], "relaxed_in": "r²SCAN+U+rVV10 (U = 1.7 eV on Mn)", "starting_structure": "a calculated one, made by putting other elements into a structure from the Materials Project or the Crystallography Open Database and relaxing it with the learned potential PET-OMat"}, "ground_state": {"method": "r²SCAN+U+rVV10", "program": "dft", "energy_above_hull_meV_per_atom": 60, "magnetic_order": "ferromagnetic", "kind_of_order_is_decided_in_this_method": false}, "notes_on_the_results": {"notes": ["These values may be far off, even in sign, since it is an insulator whose Mn has 4 of one spin's d orbitals, and none of the other's, over 80% full.", "Spin–orbit coupling is added to the collinear state by second variation. In r²SCAN the spin moments within atomic spheres are Mn 4.15, I2 0.04, I3 −0.07 μB. This calculation leaves out the U, so its moments and gap differ from the ground state's. Without spin–orbit coupling, and on a rough k-mesh, the gap is about 0.2 eV.", "The easiest direction comes out as b. Spins along a cost 3.10 meV per magnetic atom more, and along c, the hardest, 3.82. The barrier between the first two is K = 1.00 MJ/m³, to within about 0.04 from the k-points and their smearing.", "In meV per magnetic atom, the energy along a less that along b is made of +3.09 from spin–orbit coupling in second variation and +0.01 from the dipolar fields between the atoms (without a sample's shape). Half the change in each element's spin–orbit energy is Na +0.00, Mn −0.55, I +2.64. That splits what two elements cause together equally between them, and would add up to the first part if second order were exact.", "Orbital moments are means over a site's atoms, projected on orthogonalised (Löwdin) atomic orbitals, in second variation, and positive where parallel to the atom's spin.", "The anisotropy field 2|K|/M would be 26.8 T and the hardness 11.91, but no field, magnetic hardness or energy product is given as a value where μ₀M is under 0.2 T.", "The dipolar part is summed over the spin density of the run without spin–orbit coupling. It leaves out each atom's field on itself, taking an atom to be all the points that lie nearest to it.", "In its projected form, r²SCAN sees the spin density only along the direction that is being tested, so a tilt of the spins away from that direction has no exchange field.", "The finest k-mesh has 360 points, with a smearing of 0.05 eV. The directions are compared by their free energies at that smearing. The PAW data and the cutoff, of 528 eV, are the defaults of the DFT code.", "The remaining notes are on the crystal's structure and ground state.", "The magnetic order is undecided, since the lowest states are too close to rank with confidence."]}, "run_times": {"this_property": ["r²SCAN single point (14 atoms, 45 k-points, spin-polarised): 30 s on 8 vCPUs (Intel Xeon).", "NumPy and SciPy, dipolar sum over the spin density: 15 s on 8 vCPUs (Intel Xeon).", "r²SCAN single point with force-theorem magnetic anisotropy, continued from the converged state (14 atoms, 45 k-points, 360-point k-mesh for the non-self-consistent bands, spin-polarised): 2.1 min on 8 vCPUs (Intel Xeon).", "Together these used 23 vCPU-minutes."]}}